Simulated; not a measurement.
{"formula": "Sc3Ag4Si4", "space_group": "Immm", "property": "electric field gradients and quadrupole couplings", "method": {"name": "r²SCAN", "program": "dft", "known_error": "In our tests on 74 crystals, 83 quadrupole couplings of various elements lay typically 10% from the measured ones, and within 25% four times in five, though small ones can be far off."}, "notes": ["The gradients are for atoms at rest. Vzz is the tensor's principal value of largest size. A coupling is the size of eQVzz/h, for the isotope's tabulated quadrupole moment Q (Stone, IAEA, INDC(NDS)-0833, 2021). A site's number counts its element's sites in the structure's order."], "values": {"sites": {"Sc1": {"Vzz_1e21_V_per_m2": 0.2, "asymmetry": 0.21, "Vzz_axis": "along b", "isotope": "45Sc", "quadrupole_coupling_size_MHz": 1.08, "highest_NQR_line_MHz": 0.231}, "Sc2": {"Vzz_1e21_V_per_m2": 2.22, "asymmetry": 0.17, "Vzz_axis": "along c", "isotope": "45Sc", "quadrupole_coupling_size_MHz": 11.8, "highest_NQR_line_MHz": 2.52}, "Ag1": {"Vzz_1e21_V_per_m2": 2.53, "asymmetry": 0.8}, "Ag2": {"Vzz_1e21_V_per_m2": 8.82, "asymmetry": 0.25}, "Si1": {"Vzz_1e21_V_per_m2": -1.79, "asymmetry": 0.75}, "Si2": {"Vzz_1e21_V_per_m2": -0.21, "asymmetry": 0.8}}}, "structure": {"cell": {"a": 3.725, "b": 4.127, "c": 25.812}, "sites": [["Sc", "2a", 0, 0, 0], ["Sc", "4j", 0.5, 0, 0.353], ["Ag", "4i", 0, 0, 0.2555], ["Ag", "4j", 0.5, 0, 0.0919], ["Si", "4i", 0, 0, 0.4558], ["Si", "4j", 0.5, 0, 0.1846]], "relaxed_in": "r²SCAN", "starting_structure": "a guess, made by putting other elements into a structure that a learned potential had relaxed, and scaling its cell"}, "ground_state": {"method": "r²SCAN", "program": "dft", "energy_above_hull_meV_per_atom": 157, "magnetic_order": "none"}, "notes_on_the_results": {"notes": ["At Ag1, Ag2, Si1 and Si2, a coarser mesh of k-points may change the gradient by up to a quarter, or by 0.04 × 10²¹ V/m² where it is small.", "The remaining notes are on the crystal's structure and ground state.", "Another structure of this formula, one built by analogy with a form of Sc₃Cu₄Si₄, in space group Immm too but with its atoms arranged differently, lies 84 meV per atom below the crystal."]}, "run_times": {"this_property": ["r²SCAN single point with electric field gradients (11 atoms, 1,040 k-points): 11 s on 16 vCPUs (AMD EPYC).", "r²SCAN single point with electric field gradients (11 atoms, 480 k-points): 23 s on 4 vCPUs (AMD EPYC).", "Together these used 4.5 vCPU-minutes."]}}